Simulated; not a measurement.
{"material": "amorphous SiO₂/largely crystalline HfO₂ with an oxide layer of 50% Sc and 50% V", "family": "dipole layers between amorphous silica and largely crystalline hafnia", "design": {"dopant": "Sc", "codopant": "V", "share": 50}, "added_cations_1e14_per_cm2": {"Sc": 3.63, "V": 3.63}, "method": "Learned potentials made this structure. NEP89 quenched the two films, and PET-MAD relaxed them, and then, with every mass set to 25 u, melted the middle of the stack at 5000 K, held it at 3200 K for 4.5 ps, cooled it to 1400 K in 9 ps and then to 100 K, and relaxed it. r²SCAN at 500 eV (PAW, Γ point, dipole correction) then relaxed it for up to 12 steps, towards 0.12 eV/Å. Atoms tagged 0 stayed where the potentials put them, and those tagged 2 moved as one body. The undoped stacks' and crystalline oxides' values were calculated beforehand in the DFT code, with the same PAW files. A threshold shift is the vacuum step of a blank, which is the same stack with a layer of HfO₂, less this stack's.", "check_against_measurements": "This method missed its check: for six elements, differences between mean shifts were 0.32 V off, where 0.25 was allowed and predicting no change gives 0.44. That supports a large change's direction, and not its size. The other quantities are unchecked. Measured with Sc alone, in other stacks: −0.05 V for a whole film of its oxide, with fixed charge taken out (Adachi et al., ECS Transactions 11(4), 157, 2007). No measured shift was compared for V.", "limits": "There is no silicon channel, gate metal or fixed charge, and the layer was put at the interface by hand. The potentials have no explicit long-range electrostatics. PET-MAD's energies favour large dipoles more than r²SCAN's do, so it probably exaggerates differences between layers. The slab's free faces can set its gap. The melt's height is fixed by an assumed volume for each oxide, which the added thickness mostly repeats.", "note": "This is one small glass. Its step scatters from glass to glass by 0.6 to 1.2 V, depending on the layer, so only the mean of many is a prediction. A state's shares are as the DFT code divides it among the atoms, and another division would give other shares.", "zero_of_the_shifts": "The blank only adds HfO₂ to HfO₂, which should shift nothing, yet its vacuum step lies 0.26 ± 0.05 V from that of the stack with no layer, for an unknown cause. So the zero of these shifts is unsure by about that much, and those from the blank were mostly more negative than the measured ones. This layer's mean shift is negative from the blank and positive from the stack with no layer, so the calculation doesn't show which way it moves a threshold.", "threshold_shift_of_all_cells_V": {"mean": -0.174, "standard_error": 0.071, "cells": 126, "mean_from_the_stack_with_no_layer": 0.092}, "r2SCAN": {"vacuum_step_hafnia_less_silica_eV": -2.078, "slab_gap_eV": 2.565, "highest_filled_state_shares": {"Si": 0.0, "O": 0.94, "Hf": 0.06, "V": 0.0, "Sc": 0.0}, "lowest_empty_state_shares": {"Si": 0.0, "O": 0.27, "Hf": 0.04, "V": 0.68, "Sc": 0.02}, "threshold_shift_V": 0.569, "largest_force_left_eV_per_angstrom": 0.089, "dopants": {"Sc": {"effective_coordination_number": 4.76, "oxygen_bond_angstrom": 2.062, "share_of_its_oxygens_on_Si": 0.29, "share_of_its_oxygens_on_Hf": 0.35}, "V": {"effective_coordination_number": 3.9, "oxygen_bond_angstrom": 1.707, "share_of_its_oxygens_on_Si": 0.12, "share_of_its_oxygens_on_Hf": 0.44}}, "Si_O_Si_bridges": 43, "oxygens_on_one_Si": 10, "O_O_bonds": 0}, "structure_from_the_learned_potentials": {"cell_angstrom": [10.5, 10.5, 30.0], "elements": "Si O O O O O O Si O Si O O Si O Si Si O O O O O O O Si O Si Si Si O Si O O Si O Si O O O Si Si O O O O O O Si Si O O O O O O Si Si O O O O O Si Si O O O O Si O Si O Si O Hf Hf O Hf Hf Hf O O Hf Hf O O Hf Hf O Hf O O O O O O O Hf O Hf Hf O O O Hf O O O O O O Hf O O Hf O O O Hf O O O Hf O O O Hf O Hf O O O O O O O Hf Hf O Hf Hf O O O O O V O O O O Sc O O Sc V V O O O O O V O O O Sc O Sc", "tags": "000101010101000101100110101010011100000101101001111000110010110010111110122221212221221211212122211112212211221111111222222112211121212112212111111111111111111111111111", "positions_angstrom": [[4.192, 7.309, 6.562], [10.113, 2.678, 7.238], [5.676, 0.878, 5.44], [4.565, 4.892, 12.309], [7.445, 2.252, 6.945], [7.899, 3.921, 14.136], [2.158, 2.069, 6.716], [8.122, 5.55, 14.161], [2.629, 6.923, 6.334], [10.236, 2.904, 16.337], [1.363, 6.406, 8.662], [2.452, 5.623, 10.926], [7.486, 5.762, 8.896], [6.693, 7.176, 8.783], [5.198, 10.013, 6.259], [7.972, 0.355, 9.978], [8.448, 8.192, 6.695], [7.823, 5.166, 10.394], [1.377, 7.816, 13.77], [10.499, 6.681, 6.295], [5.989, 3.708, 5.572], [3.778, 3.406, 10.284], [1.026, 7.806, 11.08], [3.377, 1.341, 7.512], [10.398, 9.693, 12.786], [1.363, 6.176, 7.035], [8.937, 10.366, 12.973], [5.959, 2.256, 6.322], [5.865, 9.512, 12.595], [1.162, 3.162, 7.398], [6.44, 9.789, 7.28], [9.353, 3.5, 12.065], [1.181, 6.364, 10.284], [8.562, 0.155, 11.437], [8.837, 1.728, 7.543], [5.156, 6.067, 6.202], [8.263, 9.516, 9.098], [6.666, 4.734, 7.942], [5.213, 7.354, 9.4], [9.111, 2.948, 13.598], [4.788, 8.552, 5.656], [4.228, 0.63, 11.407], [4.857, 5.892, 9.973], [4.737, 2.256, 7.422], [6.373, 0.405, 10.204], [1.644, 3.34, 8.954], [6.424, 5.077, 6.348], [5.387, 10.015, 11.161], [8.136, 9.385, 13.952], [0.531, 1.516, 16.714], [10.302, 3.151, 14.707], [8.926, 6.031, 8.213], [8.643, 1.626, 9.15], [3.774, 10.405, 6.928], [2.836, 0.786, 12.184], [9.089, 5.006, 11.44], [4.245, 7.67, 8.159], [7.83, 5.786, 5.848], [5.022, 8.616, 10.38], [1.404, 4.589, 6.712], [2.355, 9.76, 12.327], [1.122, 8.731, 12.417], [8.938, 6.659, 6.702], [8.978, 0.225, 6.93], [8.879, 1.356, 13.641], [2.813, 1.052, 9.009], [10.38, 5.486, 10.631], [2.548, 2.402, 9.922], [1.906, 1.786, 11.283], [3.911, 4.925, 10.867], [8.903, 5.943, 12.77], [8.029, 9.513, 7.488], [5.569, 10.024, 18.647], [9.52, 1.542, 24.133], [4.272, 9.376, 23.032], [0.773, 7.937, 24.557], [6.021, 1.541, 24.134], [7.795, 3.155, 18.592], [9.52, 6.792, 24.132], [4.242, 9.703, 20.896], [2.522, 8.259, 22.74], [7.77, 9.379, 23.036], [2.521, 6.789, 24.129], [9.527, 2.948, 19.65], [0.768, 5.496, 24.499], [0.771, 4.125, 23.031], [9.511, 5.016, 20.337], [7.766, 5.498, 24.506], [2.727, 0.794, 20.403], [0.309, 9.4, 20.875], [7.772, 2.691, 24.56], [9.465, 10.288, 18.808], [6.021, 3.011, 22.744], [4.324, 0.462, 16.346], [7.772, 7.94, 24.56], [4.27, 7.937, 24.558], [7.769, 4.128, 23.034], [2.98, 4.754, 18.569], [9.788, 6.206, 17.268], [4.413, 3.329, 19.139], [7.805, 9.557, 20.878], [2.521, 3.009, 22.739], [4.269, 2.688, 24.558], [2.364, 0.842, 17.13], [7.766, 0.249, 24.508], [9.509, 0.29, 22.549], [2.938, 2.773, 16.292], [2.932, 1.553, 13.629], [0.773, 2.687, 24.557], [2.516, 0.285, 22.547], [2.426, 5.534, 20.381], [8.643, 5.035, 18.408], [4.226, 4.547, 20.838], [9.386, 8.339, 19.921], [4.391, 7.52, 14.508], [2.551, 7.408, 20.081], [8.896, 5.987, 15.512], [0.771, 9.375, 23.032], [9.52, 8.263, 22.744], [6.016, 0.288, 22.548], [0.768, 0.246, 24.501], [4.271, 4.126, 23.031], [2.517, 5.534, 22.547], [7.512, 1.559, 19.934], [6.284, 8.085, 16.194], [6.021, 6.789, 24.133], [6.015, 5.538, 22.546], [6.366, 5.806, 20.457], [0.975, 1.545, 20.707], [2.525, 10.088, 18.77], [4.271, 0.246, 24.504], [7.707, 4.244, 20.959], [6.022, 8.262, 22.745], [4.604, 1.785, 20.502], [9.508, 5.538, 22.547], [6.139, 0.283, 20.494], [9.642, 0.979, 20.447], [9.52, 3.013, 22.744], [2.521, 1.54, 24.131], [3.902, 8.485, 19.231], [4.27, 5.495, 24.502], [5.371, 7.251, 19.636], [2.864, 2.042, 18.709], [0.854, 4.451, 20.947], [2.004, 9.611, 15.927], [3.405, 2.945, 14.624], [8.719, 2.71, 16.888], [8.904, 7.961, 17.901], [8.141, 6.774, 20.514], [3.704, 8.077, 17.268], [8.888, 9.739, 16.994], [6.114, 4.436, 18.938], [1.269, 6.76, 16.48], [2.404, 4.908, 16.616], [1.163, 8.241, 15.462], [5.734, 0.577, 17.247], [4.512, 5.622, 16.291], [0.039, 6.559, 19.381], [2.776, 4.539, 14.486], [6.686, 6.299, 14.034], [10.103, 8.726, 15.7], [4.772, 7.347, 16.175], [5.825, 2.191, 17.896], [5.006, 3.26, 14.556], [0.447, 4.282, 16.939], [4.824, 5.376, 14.104], [7.175, 0.217, 16.483], [6.451, 8.418, 14.06]]}, "structure_after_r2SCAN": {"cell_angstrom": [10.5, 10.5, 30.0], "elements": "Si O O O O O O Si O Si O O Si O Si Si O O O O O O O Si O Si Si Si O Si O O Si O Si O O O Si Si O O O O O O Si Si O O O O O O Si Si O O O O O Si Si O O O O Si O Si O Si O Hf Hf O Hf Hf Hf O O Hf Hf O O Hf Hf O Hf O O O O O O O Hf O Hf Hf O O O Hf O O O O O O Hf O O Hf O O O Hf O O O Hf O O O Hf O Hf O O O O O O O Hf Hf O Hf Hf O O O O O V O O O O Sc O O Sc V V O O O O O V O O O Sc O Sc", "tags": "000101010101000101100110101010011100000101101001111000110010110010111110122221212221221211212122211112212211221111111222222112211121212112212111111111111111111111111111", "positions_angstrom": [[4.192, 7.309, 6.562], [10.113, 2.678, 7.238], [5.676, 0.878, 5.44], [4.587, 4.851, 12.282], [7.445, 2.252, 6.945], [7.938, 3.9, 14.094], [2.158, 2.069, 6.716], [8.19, 5.522, 14.103], [2.629, 6.923, 6.334], [10.292, 2.87, 16.256], [1.363, 6.406, 8.662], [2.469, 5.625, 10.928], [7.486, 5.762, 8.896], [6.693, 7.176, 8.783], [5.198, 10.013, 6.259], [7.996, 0.352, 9.979], [8.448, 8.192, 6.695], [7.829, 5.154, 10.386], [1.455, 7.785, 13.706], [10.499, 6.681, 6.295], [5.989, 3.708, 5.572], [3.789, 3.4, 10.262], [0.976, 7.77, 11.054], [3.377, 1.341, 7.512], [10.452, 9.681, 12.806], [1.363, 6.176, 7.035], [8.978, 10.333, 12.957], [5.959, 2.256, 6.322], [5.89, 9.507, 12.593], [1.162, 3.162, 7.398], [6.44, 9.789, 7.28], [9.344, 3.438, 12.008], [1.182, 6.328, 10.271], [8.619, 0.104, 11.419], [8.837, 1.728, 7.543], [5.156, 6.067, 6.202], [8.263, 9.516, 9.098], [6.666, 4.734, 7.942], [5.213, 7.354, 9.4], [9.13, 2.907, 13.547], [4.788, 8.552, 5.656], [4.258, 0.63, 11.403], [4.862, 5.894, 9.97], [4.737, 2.256, 7.422], [6.404, 0.417, 10.227], [1.644, 3.34, 8.954], [6.424, 5.077, 6.348], [5.414, 10.014, 11.157], [8.196, 9.331, 13.941], [0.603, 1.489, 16.62], [10.346, 3.116, 14.626], [8.926, 6.031, 8.213], [8.643, 1.626, 9.15], [3.774, 10.405, 6.928], [2.85, 0.756, 12.147], [9.115, 4.952, 11.391], [4.245, 7.67, 8.159], [7.83, 5.786, 5.848], [5.04, 8.619, 10.38], [1.404, 4.589, 6.712], [2.373, 9.726, 12.219], [1.142, 8.705, 12.368], [8.938, 6.659, 6.702], [8.978, 0.225, 6.93], [8.88, 1.32, 13.622], [2.813, 1.052, 9.009], [10.417, 5.395, 10.589], [2.552, 2.402, 9.913], [1.923, 1.79, 11.282], [3.918, 4.915, 10.846], [8.976, 5.895, 12.722], [8.029, 9.513, 7.488], [5.62, 10.032, 18.545], [9.569, 1.548, 24.03], [4.322, 9.382, 22.93], [0.823, 7.943, 24.454], [6.07, 1.547, 24.031], [7.845, 3.152, 18.504], [9.569, 6.798, 24.029], [4.292, 9.695, 20.796], [2.571, 8.265, 22.637], [7.819, 9.385, 22.933], [2.571, 6.795, 24.026], [9.579, 2.941, 19.552], [0.817, 5.502, 24.396], [0.82, 4.131, 22.928], [9.57, 5.003, 20.233], [7.815, 5.504, 24.403], [2.77, 0.778, 20.297], [0.36, 9.396, 20.77], [7.822, 2.697, 24.457], [9.498, 10.276, 18.698], [6.071, 3.017, 22.641], [4.389, 0.448, 16.243], [7.822, 7.946, 24.457], [4.32, 7.943, 24.455], [7.819, 4.134, 22.931], [3.018, 4.723, 18.481], [9.868, 6.193, 17.178], [4.468, 3.319, 19.045], [7.858, 9.563, 20.778], [2.571, 3.015, 22.636], [4.318, 2.694, 24.455], [2.439, 0.826, 17.035], [7.816, 0.255, 24.405], [9.558, 0.296, 22.446], [3.011, 2.761, 16.223], [2.946, 1.482, 13.618], [0.823, 2.693, 24.454], [2.566, 0.291, 22.444], [2.465, 5.523, 20.273], [8.715, 5.023, 18.302], [4.274, 4.543, 20.738], [9.435, 8.329, 19.817], [4.45, 7.459, 14.47], [2.624, 7.398, 20.008], [8.973, 5.974, 15.437], [0.821, 9.381, 22.929], [9.569, 8.269, 22.642], [6.066, 0.294, 22.445], [0.817, 0.252, 24.398], [4.32, 4.132, 22.928], [2.567, 5.54, 22.444], [7.564, 1.562, 19.85], [6.356, 8.025, 16.148], [6.071, 6.795, 24.03], [6.064, 5.544, 22.443], [6.412, 5.803, 20.352], [1.021, 1.532, 20.606], [2.574, 10.066, 18.67], [4.321, 0.252, 24.401], [7.756, 4.241, 20.849], [6.072, 8.268, 22.642], [4.663, 1.781, 20.409], [9.558, 5.544, 22.444], [6.19, 0.29, 20.394], [9.692, 0.964, 20.34], [9.57, 3.019, 22.642], [2.571, 1.546, 24.028], [3.95, 8.472, 19.138], [4.32, 5.501, 24.4], [5.436, 7.246, 19.504], [2.925, 2.017, 18.621], [0.906, 4.439, 20.855], [2.099, 9.584, 15.841], [3.443, 2.913, 14.542], [8.779, 2.674, 16.81], [8.964, 7.936, 17.821], [8.191, 6.766, 20.404], [3.751, 8.031, 17.18], [8.943, 9.693, 16.888], [6.162, 4.433, 18.843], [1.358, 6.717, 16.413], [2.458, 4.867, 16.529], [1.27, 8.205, 15.396], [5.8, 0.569, 17.142], [4.596, 5.553, 16.239], [0.121, 6.541, 19.3], [2.839, 4.515, 14.416], [6.754, 6.268, 13.982], [10.205, 8.673, 15.647], [4.844, 7.28, 16.13], [5.889, 2.184, 17.788], [5.05, 3.201, 14.485], [0.503, 4.248, 16.852], [4.916, 5.314, 14.063], [7.235, 0.184, 16.38], [6.5, 8.384, 14.02]]}, "run_times": ["melt and quench of 2 cells with the learned potential PET-MAD, 64 runs (168 atoms): 1,994 to 5,073 s each on 4 vCPUs (AMD EPYC, Intel Xeon).", "r²SCAN relaxation, 128 runs (168 atoms): 128 to 999 s each on 16 vCPUs (AMD EPYC, Intel Xeon).", "HSE06 single point, 4 runs (168 atoms): 721 to 1,553 s each on 16 vCPUs (AMD EPYC, Intel Xeon)."]}